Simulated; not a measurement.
{"formula": "Y4GeTe4", "space_group": "C2/m", "property": "lattice thermal conductivity", "of": {"temperature_K": 300}, "method": {"name": "the phonons' Boltzmann equation with three-phonon, four-phonon and isotope scattering but none by electrons, and wave-like tunnelling between branches, on forces from r²SCAN+rVV10", "program": "The DFT code, phono3py 4.13 and FourPhonon 1.3, with our own scripts for the force constants", "known_error": "In our test of r²SCAN near 300 K on 44 crystals that are bonded in three dimensions, it lay typically 13% above single crystals' measured values and 50% above polycrystals', and one in ten was off by a factor of 2. None of those was a metal or a magnet, or held hydrogen."}, "notes": ["The crystal is taken as perfectly ordered, and any mixing of its elements on one kind of site, as in a solid solution, would usually lower the conductivity, and greatly if their masses differ widely.", "The conductivity is a mean over directions, for the perfect lattice as it is at 0 K, whether or not that survives to this temperature.", "The force constants were fitted to the forces in 158 randomly displaced supercells, without the long-range forces of Born charges, which need a gap.", "The strongest bonds set the cubic forces' share, which says little of a loosely held atom.", "The carriers' medians are weighted by the heat that each mode carries, and that of the free path needn't be the product of the other two. These medians follow whichever modes still carry the heat, so more scattering can raise them.", "Branches are counted from the lowest at each wavevector.", "The phonons' mesh has 1,050 wavevectors, and a listed mode's share of the heat is that of all its equivalent wavevectors together. The modes nearest Γ also stand for the longer waves that the mesh misses, so their shares, and those of the lowest frequencies, depend on the mesh.", "Tunnelling between branches is in the conductivity, and is left out of the shares of the heat and of the medians.", "An element's sites are numbered in the order in which the structure lists them.", "The heat capacity and the diffusivity too are the vibrations' alone.", "The supercells' electrons are smeared by 0.2 eV, which weakens any anomaly that comes from the Fermi surface.", "Wavevectors q are in the reciprocal axes of the conventional cell.", "The values leave out spin–orbit coupling."], "caution": "The crystal's structure or ground state is in some doubt; see the notes after the results.", "structure": {"cell": {"a": 14.326, "b": 4.29, "c": 10.53, "beta": 120.02}, "sites": [["Y", "4i", 0.1922, 0, 0.2917], ["Y", "4i", 0.4102, 0, 0.0944], ["Ge", "2a", 0, 0, 0], ["Te", "4i", 0.1945, 0, 0.7979], ["Te", "4i", 0.3987, 0, 0.5952]], "relaxed_in": "r²SCAN+rVV10", "starting_structure": "a guess, made by putting other elements into another crystal's structure, and relaxing or resizing it with learned potentials"}, "values": {"conductivity_W_per_m_K": 4.6, "conductivity_by_axis_W_per_m_K": {"a": 3.5, "b": 6.3, "c": 3.8}, "principal_conductivities_W_per_m_K": [3.5, 4.0, 6.3], "isotopically_pure_conductivity_W_per_m_K": 4.7, "conductivity_in_100_nm_grains_W_per_m_K": 2.8, "conductivity_by_axis_within_one_100_nm_grain_W_per_m_K": {"a": 2.1, "b": 4.0, "c": 2.1}, "frequency_below_which_heat_is_carried_in_100_nm_grains_cm-1": {"50%": 57, "90%": 130}, "percent_of_heat_by_the_lowest_three_branches_in_100_nm_grains": 58, "lattice_thermal_diffusivity_mm2_per_s": 3.6, "isochoric_heat_capacity_MJ_per_m3_K": 1.29, "heat_carriers": {"median_free_path_nm": 46, "median_speed_km_per_s": 1.9, "median_lifetime_ps": 22, "percent_of_heat_capacity_that_carries_half_the_heat": 1.8}, "frequency_below_which_heat_is_carried_cm-1": {"50%": 43, "90%": 107}, "percent_of_heat_by_frequency_cm-1": {"0 to 20": 18, "20 to 40": 28, "40 to 60": 24, "60 to 80": 13, "80 to 100": 5, "100 to 120": 4, "120 to 140": 3, "140 to 160": 2, "over 160": 3}, "percent_of_heat_by_branch": {"1": 33, "2": 21, "3": 18, "4": 5, "5": 4, "6": 2, "7 to 27": 17}, "modes_that_carry_the_most_heat": [{"branch": 1, "at": "q = (0, 1/15, 0)", "equivalent_wavevectors": 2, "frequency_cm-1": 11, "speed_km_per_s": 2.1, "lifetime_ps": 530, "percent_of_heat": 3.0}, {"branch": 2, "at": "q = (1/5, 1/15, −1/7)", "equivalent_wavevectors": 4, "frequency_cm-1": 16, "speed_km_per_s": 2.1, "lifetime_ps": 330, "percent_of_heat": 2.9}, {"branch": 1, "at": "q = (1/5, 0, −1/7)", "equivalent_wavevectors": 2, "frequency_cm-1": 11, "speed_km_per_s": 2.2, "lifetime_ps": 460, "percent_of_heat": 2.6}, {"branch": 1, "at": "q = (1/5, 1/15, −1/7)", "equivalent_wavevectors": 4, "frequency_cm-1": 15, "speed_km_per_s": 2.0, "lifetime_ps": 260, "percent_of_heat": 2.2}, {"branch": 3, "at": "q = (0, 1/15, 1/7)", "equivalent_wavevectors": 4, "frequency_cm-1": 28, "speed_km_per_s": 3.6, "lifetime_ps": 52, "percent_of_heat": 1.4}, {"branch": 3, "at": "q = (0, 1/15, 0)", "equivalent_wavevectors": 2, "frequency_cm-1": 21, "speed_km_per_s": 4.0, "lifetime_ps": 66, "percent_of_heat": 1.3}, {"branch": 3, "at": "q = (1/5, 0, −1/7)", "equivalent_wavevectors": 2, "frequency_cm-1": 19, "speed_km_per_s": 3.6, "lifetime_ps": 75, "percent_of_heat": 1.1}, {"branch": 1, "at": "q = (1/5, 1/15, 0)", "equivalent_wavevectors": 4, "frequency_cm-1": 16, "speed_km_per_s": 2.2, "lifetime_ps": 100, "percent_of_heat": 1.1}], "heat_capacity_weighted_anharmonic_linewidth_percent_of_frequency": 0.73, "cubic_forces_at_classical_thermal_displacements_percent_of_harmonic": 18, "four_phonon_percent_of_heat_carrying_phonons_scattering": 5, "tunnelling_percent_of_conductivity": 2}, "ground_state": {"method": "r²SCAN+rVV10", "program": "dft", "energy_above_hull_meV_per_atom": 0, "magnetic_order": "none"}, "notes_on_the_results": {"notes": ["The direction of the lowest principal value lies 6° from a.", "In r²SCAN+rVV10 the crystal has no gap, or one of under 0.1 eV. Heat that electrons carry, which is most of a good metal's, is left out, and so is their scattering of phonons. In our test, InAs, InSb and black phosphorus, whose calculated gaps are under 0.1 eV, came within 13% of their measured conductivities. Cu, TiC and θ-TaN came within 15% of the lattice's part in published calculations that have that scattering, but W was 4 times as high. Al was about 2 to 3.5 times as high as published even without it. TiN, HfN, TaC and NbC, which were checked for their high values, were 4 to 9 times as high as published lattice parts.", "The conductivity would be 6% higher without four-phonon scattering, and 2% lower in the relaxation-time approximation.", "Our own correction for the longest sound waves, which phono3py's mesh samples poorly, gives 10% of the conductivity.", "The grains' walls are taken to scatter every phonon. The conductivity in grains includes 0.10 W/(m K) of tunnelling, which was calculated again with the walls' scattering added to the modes' widths. The values by axis within one grain include tunnelling.", "By the fitted force constants, the lowest optical mode at Γ is 61 cm⁻¹, moving the atoms mostly along b, with 72% of its kinetic energy on Te (53% on Te2 and 19% on Te1) and 28% on Y (25% on Y1); and the lowest mode of the waves that double the cell, at q = (0, 0, 1/2), is 31 cm⁻¹, moving the atoms mostly along a, with 47% of its kinetic energy on Te (29% on Te1 and 19% on Te2), 42% on Y (25% on Y2 and 18% on Y1) and 10% on Ge. Under 40 cm⁻¹ the fit can be off by tens of cm⁻¹, and can hide a weak instability. A mode can be low because its atoms are heavy, so these shares needn't show which atom is held most loosely.", "A separate calculation of its harmonic spectrum, by frozen waves, found no imaginary mode at its own wavevectors.", "The remaining notes are on the crystal's structure and ground state.", "The ground state's bands, in r²SCAN+rVV10, touch or overlap only slightly, and that functional can close a real gap."]}, "run_times": {"this_property": ["Drawing of randomly displaced supercells: 2 s on 4 vCPUs (AMD EPYC).", "r²SCAN+rVV10 single point, 162 runs: from 16 s (36 atoms, 18 k-points) to 60 s (45 atoms, 40 k-points) on 16 vCPUs (AMD EPYC), summing to 77 min.", "phono3py and FourPhonon, phonon Boltzmann transport with three-phonon scattering and randomly sampled four-phonon processes, after a fit of force constants to given forces (9 atoms, 1,050 three-phonon q-points): 5.5 min on 16 vCPUs (AMD EPYC).", "Together these used 22 vCPU-hours."]}}